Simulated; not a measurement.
{"formula": "V4O7", "space_group": "P-1", "property": "relaxed structure and ground state", "method": {"name": "SCAN", "program": "VASP 6.6.1", "in_general": "The crystal is relaxed with density functional theory in VASP, a plane-wave PAW code, using SCAN, a meta-GGA functional, with spin. DFT starts from a learned potential's guess (PET-MAD or PET-OMat) where that lies near the starting structure, and from the starting structure too where the guess goes far. A few collinear magnetic orders are tried wherever a moment survives, and the relaxation keeps the starting symmetry unless such an order lowers it. All this is at 0 K, for perfectly ordered crystals, without zero-point energy, spin–orbit coupling, a Hubbard U or long-range dispersion forces. VASP gives the energies, forces and stresses, and our own optimiser moves the atoms and the cell, with the stress corrected for the finite cutoff.", "caveats": ["The ground state's runs didn't search the filling of the open d or f shell, so a state of lower energy, perhaps with a gap, may have been missed."]}, "structure": {"cell": {"a": 5.551, "b": 6.772, "c": 6.941, "alpha": 64.27, "beta": 70.75, "gamma": 75.42}, "sites": [["V", "2i", 0.1975, 0.0931, 0.2546], ["V", "2i", 0.1849, 0.093, 0.7574], ["V", "2i", 0.2915, 0.6281, 0.5872], ["V", "2i", 0.2673, 0.618, 0.0944], ["O", "2i", 0.0255, 0.1706, 0.0201], ["O", "2i", 0.0749, 0.3909, 0.258], ["O", "2i", 0.1756, 0.7776, 0.2993], ["O", "2i", 0.2052, 0.945, 0.5661], ["O", "2i", 0.3545, 0.3325, 0.5904], ["O", "2i", 0.4088, 0.5268, 0.8482], ["O", "2i", 0.474, 0.8946, 0.8635]], "relaxed_in": "SCAN", "starting_structure": "a measured one from the Crystallography Open Database", "before_relaxation": {"space_group": "P-1", "cell": {"a": 5.514, "b": 6.797, "c": 7.004, "alpha": 63.97, "beta": 70.7, "gamma": 75.46}, "sites": [["V", "2i", 0.1816, 0.0997, 0.2593], ["V", "2i", 0.1856, 0.104, 0.7573], ["V", "2i", 0.2655, 0.6385, 0.5852], ["V", "2i", 0.296, 0.6242, 0.0789], ["O", "2i", 0.0247, 0.1714, 0.0194], ["O", "2i", 0.092, 0.4056, 0.254], ["O", "2i", 0.1695, 0.7746, 0.2974], ["O", "2i", 0.2045, 0.95, 0.5675], ["O", "2i", 0.3571, 0.328, 0.5918], ["O", "2i", 0.3945, 0.5276, 0.8405], ["O", "2i", 0.4582, 0.8896, 0.8714]]}}, "values": {"volume_Å3_per_atom": 10.0, "density_g_per_cm3": 4.76, "formation_energy_eV_per_atom": -2.71, "band_gap_eV": 0.0, "magnetic_order": "ferromagnetic", "net_spin_moment_μB_per_formula_unit": 6.0, "largest_atomic_spin_moment_μB": 1.33}, "measured": ["Measured at an unlisted temperature: a = 5.514 Å, b = 6.797 Å, c = 7.004 Å, α = 63.97°, β = 70.70° and γ = 75.46° (Marezio et al., Journal of Solid State Chemistry 6, 419, 1973; COD 1528718). The relaxed volume is 0.3% smaller. In the measured cell, the relaxed fractional coordinates put every atom within 0.17 Å of its measured place."], "notes_on_the_results": {"notes": ["Relaxed V₄O₇: space group P-1, 22 atoms in the primitive cell, 10.00 Å³ per atom, 4.76 g/cm³", "Neighbours: V1 has 6 O (1 at 1.74 and 5 at 1.96 to 2.19 Å) [VO₆ octahedron, uneven bonds, angles 76 to 109°]. V2, V3 and V4 have 6 O at 1.81 to 2.16 Å [VO₆ octahedron, uneven bonds, angles 77 to 107°]. O1 and O4 have 4 V at 1.94 to 2.19 Å. O2, O5 and O6 have 3 V at 1.81 to 1.97 Å. O3 has 4 V (1 at 2.01, 2 at 2.05 and 1 at 2.06 Å). O7 has 3 V (1 at 1.74, 1 at 1.94 and 1 at 2.16 Å). The shortest V–V distance is 2.77 Å.", "Formation energy: −2.710 eV per atom, from bcc V (space group Im-3m, ferromagnetic in SCAN, unlike the real metal) and O₂ molecules.", "Magnetism: undecided, since a search that included doubled cells couldn't be completed, and an order in one may lie lower. The results here are for the lowest order that was found without doubling the cell, which is ferromagnetic, with a net moment of 6.00 μB per formula unit (μ₀M = 0.635 T). The moments within atomic spheres, whose radii are about 0.4 of each atom's shortest bond and so grow with it, are V1 1.01, V2 1.20, V3 1.33, V4 1.10, O2 −0.08, O5 −0.09, O6 −0.06, O7 −0.09 μB.", "This is the lowest state found from 17 collinear starts. On the structure relaxed from parallel spins, rougher runs with fewer k-points give the states these energies in meV per V, by the share of pairs that are opposed: parallel, 0; none of V1–V2 at 2.77 Å, none of V3–V3 at 2.79 Å, all of V2–V4 at 2.96 Å, none of V2–V3 at 3.43 Å, all of V3–V4 at 3.45 Å and none of V2–V3 at 3.46 Å, +52; none of V1–V2 at 2.77 Å, all of V3–V3 at 2.79 Å, none of V2–V4 at 2.96 Å, none of V2–V3 at 3.43 Å, half of V3–V4 at 3.45 Å and all of V2–V3 at 3.46 Å, +55; all of V1–V2 at 2.77 Å, none of V3–V3 at 2.79 Å, none of V2–V4 at 2.96 Å, none of V2–V3 at 3.43 Å, none of V3–V4 at 3.45 Å and none of V2–V3 at 3.46 Å, +60. With each relaxed and with the full k-points, the best other state lies 42 meV per V higher. The list leaves out further states, from +62 up.", "Band gap (SCAN): none, so it is a metal. The density of states at the Fermi level, averaged over about 0.1 eV, is 0.23 per eV per atom. Its spin polarisation is 100%, in favour of the majority spin. It is a half-metal: the minority spin has a gap of 3.66 eV, with the Fermi level 2.70 eV above the gap's lower edge."]}, "run_times": {"this_calculation": ["The learned potential PET-OMat, first guess at the structure, which DFT may not use (22 atoms): 8 s on 4 vCPUs (Intel Xeon).", "VASP, SCAN single point, 30 runs: from 4.5 min (22 atoms, 64 k-points, light settings) to 51 min (44 atoms, 32 k-points, spin-polarised, light settings) on 16 vCPUs, summing to 13 h.", "VASP, SCAN single point, 8 runs (spin-polarised): from 28 min (22 atoms, 252 k-points) to 4.6 h (44 atoms, 144 k-points) on 32 vCPUs, summing to 11 h.", "The learned potential PET-OMat, finite-difference Hessian to precondition DFT's relaxation, 9 runs: from 11 s (22 atoms) to 62 s (44 atoms) on 4 vCPUs, summing to 5.6 min.", "VASP, SCAN relaxation, 7 runs (spin-polarised): from 51 min (22 atoms, 100 k-points, 3 steps) to 9.2 h (44 atoms, 60 k-points, 17 steps) on 32 vCPUs, summing to 19 h.", "VASP, SCAN relaxation, unfinished, 2 runs (44 atoms, spin-polarised): 10 h (60 k-points) and 10 h (48 k-points) on 32 vCPUs (AMD EPYC).", "VASP, SCAN single point, unfinished (44 atoms, 144 k-points, spin-polarised): 10 h on 32 vCPUs (AMD EPYC).", "VASP, SCAN single point with band energies (22 atoms, 252 k-points, bands at 374 k-points, spin-polarised): 2.5 h on 32 vCPUs (AMD EPYC).", "Together these used 2210 vCPU-hours."]}}